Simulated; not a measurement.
{"formula": "CeMn2UO8", "space_group": "I-4", "property": "refractive index and optical absorption", "method": {"name": "r²SCAN+U by independent particles, moved to HSE06's gap, without excitons, local fields, phonons or spin–orbit coupling", "program": "dft", "known_error": "We have no test on magnets, and in our tests on 54 other crystals with direct gaps over 1.2 eV, it missed the refractive index measured below the gap by 3% on average."}, "notes": ["The onsets share the error of HSE06's gap. In our tests on 44 magnetic insulators of 3d metals, HSE06 missed the measured gap, mostly an edge of absorption, by 0.7 eV on average, and was usually too wide.", "Coordinates of k are in the reciprocal axes of the conventional cell.", "The remaining notes are on the crystal's structure and ground state.", "In our tests on oxides, the gap in r²SCAN with a U missed measured ones by 0.5 eV on average, and was about as often too wide as too narrow.", "r²SCAN+U can choose the wrong magnetic order, or give one to a crystal that really has none."], "structure": {"cell": {"a": 5.205, "c": 10.812}, "sites": [["Ce", "2a", 0, 0, 0], ["Mn", "2b", 0, 0, 0.5], ["Mn", "2c", 0, 0.5, 0.25], ["U", "2d", 0, 0.5, 0.75], ["O", "8g", 0.1648, 0.2837, 0.5743], ["O", "8g", 0.1864, 0.7821, 0.1869]], "relaxed_in": "r²SCAN+U (U = 1 eV on Ce, 1.7 eV on Mn and 1 eV on uranium)", "starting_structure": "a calculated one from the Alexandria database"}, "values": {"refractive_index_at_long_wavelengths": 2.61, "electronic_permittivity": 6.84, "refractive_index_at_589_nm": 3.11, "refractive_index_at_589_nm_by_polarisation": {"across c": 3.28, "along c": 2.75}, "birefringence_at_long_wavelengths": 0.255, "birefringence_at_589_nm": 0.53, "abbe_number": null, "onset_of_direct_absorption_at_1_per_μm_eV": 1.86, "onset_above_band_gap_eV": 0.02, "onset_of_direct_absorption_at_10_per_μm_eV": 2.13, "direct_absorption_at_589_nm_per_μm": 8.7, "efficiency_of_an_ideal_solar_cell_0.5_μm_thick_by_direct_absorption_percent": 25.4}, "ground_state": {"method": "r²SCAN+U", "program": "dft", "energy_above_hull_meV_per_atom": 155, "magnetic_order": "ferromagnetic"}, "notes_on_the_results": {"notes": ["Every transition is moved up by 1.14 eV, which makes the least direct gap 1.86 eV, as in HSE06. The band gap in HSE06 is 1.84 eV, and without phonons nothing is absorbed between the two.", "The transition across r²SCAN+U's least direct gap, at the zone-boundary point k = (0.5, 0.5, 0.5), is weak: its Kane energy 2|p|²/m is 0.06 eV, as a mean over polarisations (0.00 across c and 0.18 along c). No transition at that point up to 3.0 eV higher has a mean Kane energy of 1 eV.", "Up to 9 eV, the mean ε₂, smoothed by 0.1 eV, has peaks of 3.1 at 2.2 eV and 7.1 at 4.2 eV.", "Light of 589 nm lies above the direct gap, so the index there is the real part of a complex one, which we haven't tested and which can change fast with the wavelength. The mean index doesn't rise from 656 nm to 486, where it is 3.19 and 2.94, so it has no Abbe number.", "Sunlight (AM1.5G) offers 18.5 mA/cm² above the band gap of 1.84 eV, of which a film 500 nm thick on a mirror, with no reflection at its front, absorbs 17.8. With only the radiative loss of a perfect absorber with that gap, a film's efficiency would be 25.4%. That is as uncertain as the absorption near the edge.", "The shift exceeds the gap that it corrects, so the strength of the absorption near the edge is uncertain. Where that absorption is strong, the index is uncertain too, even at long wavelengths. In a magnet one shift for all transitions is crude, and those within an ion's own shell, which colour many such crystals, are missing. If p, d or f levels of uranium form a band edge, spin–orbit coupling mixes them, which can brighten a weak or forbidden transition, though not one that parity forbids. r²SCAN+U misplaces the f levels of Ce and uranium, so the transitions from or to them are unreliable."]}, "run_times": {"this_property": ["HSE06 single point with band energies (12 atoms, 4×4×4 k-mesh, bands at 2 k-points, spin-polarised): 73 s on 16 vCPUs (Intel Xeon).", "r²SCAN+U single point with independent-particle optics, 2 runs (12 atoms, 256 k-points, spin-polarised): 98 s (1 k-point for the optics, 50 empty bands) and 19 min (68 empty bands, k·p interpolation between the k-points) on 4 vCPUs (Intel Xeon).", "Together these used 1.7 vCPU-hours."]}}